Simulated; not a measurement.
{"material": "perovskite SrTiO₃ with 1 La for Sr and 1 Al for Ti in 4 formula units, in the lowest arrangement found, as a (001) film at −1% biaxial strain", "wanted": "its permittivity, soft modes and gap, as a capacitor's dielectric", "series": ["perovskite SrTiO₃ with 1 La for Sr and 1 Al for Ti in 4 formula units, in the lowest arrangement found, as a (001) film under biaxial strain: the strain changes"], "method": "Plane-wave PAW DFT in VASP 6.6.1 (a patched build, r10), at 0 K and without spin, in a neutral periodic cell, Sr₃LaTi₃AlO₁₂. It has a cutoff of 600 eV, mostly the GW potentials, a correction for Pulay stress, and 16 k-points, moved a quarter of a step off Γ. The learned potential PET-MAD searched for distortions from 33 shaken starts, and PBEsol relaxed its lowest minimum. As the cell repeats, its added La and Al atoms form endless rows of sites under 4 Å apart. Each functional relaxed the atoms and the lattice itself, and went on downhill wherever a vibration at Γ was unstable, alone or with a strain, whose stiffness was taken from the learned potential. So only distortions with this cell's period were tried. The film is a bulk cell with no surfaces, which can stretch and shear out of its plane. Its strain is counted from the stress-free cell's lattice in the same functional, made cubic at its own volume, and is positive in tension. Force constants are by central differences: along all 57 directions in PBEsol, and along the soft and polar ones (11 in r²SCAN+rVV10 and 12 in the LDA) in the others, with PBEsol's between the rest. Optical permittivities and Born charges are by perturbation theory, which VASP doesn't have for meta-GGAs. So each permittivity that is labelled r²SCAN+rVV10 has that functional's structure and forces, but PBEsol's optical part and Born charges on that structure. For fields of 1 MV/cm, the atoms are relaxed at fixed strain under the field's forces on their zero-field Born charges, with the symmetry that the field leaves. Gaps are on a finer mesh through Γ. A hybrid's is for the r²SCAN+rVV10 structure, as PBEsol's gap there plus the hybrid's change from it on a coarse mesh. The dielectric-dependent hybrid is PBE0 with its share of exact exchange set to 1 over PBEsol's mean optical permittivity there.", "definitions": "Permittivities are relative and at fixed strain, for one domain with classical ions at 0 K, and have no part from moving walls, hopping defects or carriers. a, b and c are the conventional axes of the ideal perovskite structure, as this cell deforms them. Where it shears them, values along a, b and c are along the three perpendicular directions that lie nearest to them. A mean is a third of the trace. A numerical range is for every force constant being 0.1 eV/Å² stiffer or softer, and a permittivity is given as over a value where a direction that carries a dipole is too flat to resolve. The permittivity between two fields is the change in electric displacement over the change in field, each applied to the relaxed cell. An axis's soft mode is the lowest transverse vibration that gives at least a tenth of the ions' permittivity along it, or else the one that gives most. Where several give about a tenth, a slight change in the forces can change which that is. Even with no strain, a film's plane can split equal vibrations, and so their share. A negative frequency is an imaginary one. A polar distortion is one that allows a polarisation which the ions on their ideal sites wouldn't, and may be only a dopant's off-centring. Shifts are from the nearest ideal sites, less the anions' mean shift. Their polarisation has no part from the electrons, and includes that of the atoms that move around a dopant or vacancy, which isn't ferroelectricity. Space groups hold within 0.012 Å, and coordinations are Hoppe's effective ones. A cell's framework is the bonds of the cations on Ti's sites, up to 1.3 times each one's mean length. The cell counts as its phase while it keeps most of the ideal framework's bonds, gains few others, and keeps roughly its shape, so it may be tilted, distorted, or rebuilt around a dopant.", "known_errors": ["Against measurements, where the first method is judged by marks that were set beforehand. In these checks alone, a cell with any polar distortion counts as having a 1/ε of 0, since none of the measured crystals is ferroelectric.", "1/ε of titanates and KTaO₃ at room temperature, in r²SCAN+rVV10, PBEsol and the LDA: 5 values are off by a mean 46%, 61% and 32%, or with signs −43%, −61% and −12% (mark 20%). That misses. Scored again afterwards, with each polar cell's own permittivity: 5 values are off by a mean 36%, 42% and 32%, or with signs −33%, −41% and −12%.", "1/ε of rutile, titanates and BaZrO₃ under 50 K, in r²SCAN+rVV10, PBEsol and the LDA: 6 values are off by a mean 32%, 49% and 31%, or with signs −27%, −49% and −2.7% (mark 20%). That misses.", "1/ε between undoped oxides or their axes, in r²SCAN+rVV10, PBEsol and the LDA: 20 changes are off by 23%, 24% and 26% of their mean size (mark 50%); the sign is right in 20, 20 and 20 of 20 (mark 80%). That passes. Scored again afterwards, with each polar cell's own permittivity: 20 changes are off by 24%, 26% and 26% of their mean size; the sign is right in 20, 19 and 20 of 20.", "1/ε with doping or alloying, in rutile, perovskites and MgO, where Al in rutile has only a sign, in r²SCAN+rVV10, PBEsol and the LDA: 7 changes are off by 132%, 122% and 136% of their mean size (mark 50%); the sign is right in 8, 5 and 7 of 10 (mark 80%). That misses. Scored again afterwards, with each polar cell's own permittivity: 7 changes are off by 62%, 72% and 63% of their mean size; the sign is right in 8, 6 and 7 of 10.", "Whether a crystal, alloy or strained film is ferroelectric when cold, in r²SCAN+rVV10, PBEsol and the LDA: it's right in 17, 15 and 17 of 19 (mark 80%). That passes.", "Anatase's soft mode under strain, with no measurement on strained rutile, in r²SCAN+rVV10, PBEsol and the LDA: 3 changes are off by 113%, 121% and 62% of their mean size (mark 50%); the sign is right in 3, 3 and 3 of 3 (mark 100%). That misses.", "SrTiO₃'s permittivity between ±1 MV/cm at room temperature, from a fit that is probably extrapolated, and which of two directions in rutile a field lowers more, in r²SCAN+rVV10, PBEsol and the LDA: 1 value is off by 39%, 54% and 17%, or with signs 39%, 54% and 17% (mark 30%); the sign is right in 1, 1 and 1 of 1 (mark 100%). That misses.", "Undoped oxides' soft modes at room temperature, in r²SCAN+rVV10, PBEsol and the LDA: 11 values are off by a mean 17%, 27% and 15%, or with signs −14%, −27% and −9% (mark 15%). That misses.", "Lattice constants from rutile to RuO₂, IrO₂ and SnO₂, in r²SCAN+rVV10, PBEsol and the LDA: 6 changes are off by 10%, 17% and 16% of their mean size (mark 20%); the sign is right in 6, 6 and 6 of 6 (mark 100%). That passes.", "Undoped oxides' lattice constants at room temperature, in r²SCAN+rVV10, PBEsol and the LDA: 12 values are off by a mean 0.2%, 0.3% and 1.2%, or with signs −0.2%, −0.3% and −1.2% (mark 0.5%). That passes.", "Undoped oxides' optical permittivity, which for the first method is PBEsol's on its structure, in r²SCAN+rVV10, PBEsol and the LDA: 7 values are off by a mean 15%, 16% and 15%, or with signs 15%, 16% and 15% (mark 10%). That misses.", "Undoped oxides' gaps, mostly optical ones, in HSE06, the dielectric-dependent hybrid, r²SCAN+rVV10, PBEsol and the LDA: 18 values are off by a mean 8%, 6%, 29%, 42% and 40%, or with signs −2.6%, 3.0%, −29%, −42% and −40% (mark 10%); 11 changes are off by 38%, 20%, 38%, 48% and 43% of their mean size (mark 50%); the sign is right in 10, 11, 10, 9 and 10 of 11 (mark 80%). That passes.", "Undoped SrTiO₃ is slightly ferroelectric here in r²SCAN+rVV10 and PBEsol, but not in the LDA, so a change that undoes this can raise its permittivity. The real crystal isn't polar even when cold, because of its ions' quantum motion, which is left out here.", "A ferroelectric cell's permittivity is that of one frozen domain. So a dopant or strain that makes it more polar can lower it here, and yet raise it at room temperature, by bringing the Curie point nearer. No such permittivity has a check against measurements.", "A finer k-mesh moved a soft mode's force constant by up to 0.1 eV/Å² in rutile, anatase and SrTiO₃, which is about 3% of a permittivity of 100, and 30% of one of 1,000. Equivalent axes can differ by as much. Four cases were repeated whole on finer meshes, which moved their gaps by under 1%.", "In the first 63 repeats in Quantum ESPRESSO, with other potentials, PBEsol's 1/ε differed by a median 3%. Soft crystals differed more: KTaO₃'s permittivity was about 330 here and 2,500 there, and BaO's 109 and 75.", "A doped cell is one arrangement, and not an average over them. So the arrangement, and the cell's shape, can decide the sign of a change, and of a trend with the share.", "The learned potential slightly favours polar forms. Of the first 135 cells that were searched again from another seed, two ended lower, by 1 and 4 meV per formula unit. "], "static_permittivity_normal_to_the_film": {"r²SCAN+rVV10": 68.6, "PBEsol": 74.5, "LDA": 58.6}, "static_permittivity_along_a_b_c": {"r²SCAN+rVV10": [70.6, 128, 68.6], "PBEsol": [84.8, 213, 74.5], "LDA": [64.2, 107, 58.6]}, "mean_static_permittivity": {"r²SCAN+rVV10": 89.0, "PBEsol": 124, "LDA": 76.7}, "optical_permittivity_along_a_b_c": {"PBEsol on the r²SCAN+rVV10 structure": [5.66, 5.79, 5.7], "PBEsol": [5.64, 5.78, 5.7], "LDA": [5.65, 5.78, 5.7]}, "normal to the film": {"static_permittivity's_numerical_range": {"r²SCAN+rVV10": [66.7, 70.6], "PBEsol": [72.2, 77.0], "LDA": [57.2, 60.0]}, "permittivity_between_fields_of_±1_MV_per_cm": {"r²SCAN+rVV10": 66.2, "PBEsol": 71.4, "LDA": 57.4}, "polarisation_gained_in_each_field_uC_per_cm2": {"r²SCAN+rVV10": [5.76, 5.79], "PBEsol": [6.18, 6.28], "LDA": [4.97, 5.02]}, "energy_stored_in_each_field_J_per_cm3": {"r²SCAN+rVV10": [2.79, 2.84], "PBEsol": [3.02, 3.06], "LDA": [2.44, 2.48]}}, "soft_mode_along_a_b_c_per_cm": {"r²SCAN+rVV10": [98, 60, 150], "PBEsol": [92, 42, 144], "LDA": [98, 58, 168]}, "its_share_of_the_ions'_permittivity": {"r²SCAN+rVV10": [0.16, 0.12, 0.28], "PBEsol": [0.13, 0.31, 0.41], "LDA": [0.13, 0.15, 0.6]}, "the_cell's_lowest_and_highest_optical_vibration_per_cm": {"PBEsol": [42, 814]}, "gap_eV": {"r²SCAN+rVV10": 2.39, "PBEsol": 2.05, "LDA": 2.06, "HSE06": 3.53, "dielectric-dependent hybrid": 3.59}, "dielectric-dependent_hybrid's_share_of_exact_exchange": 0.175, "space_group": {"r²SCAN+rVV10": "P2, barely polar", "PBEsol": "P2, barely polar", "LDA": "P2, barely polar"}, "a_b_c_A": {"r²SCAN+rVV10": [3.827, 3.827, 3.911], "PBEsol": [3.821, 3.821, 3.907], "LDA": [3.787, 3.787, 3.875]}, "angles_deg": {"r²SCAN+rVV10": [90.0, 90.0, 90.0], "PBEsol": [90.0, 90.0, 90.0], "LDA": [90.0, 90.0, 90.0]}, "volume_per_formula_unit_A3": {"r²SCAN+rVV10": 57.27, "PBEsol": 57.05, "LDA": 55.58}, "mean_polar_shift_of_Ti_along_a_b_c_A": {"r²SCAN+rVV10": [0.0, 0.0, -0.007], "PBEsol": [0.0, 0.0, -0.004], "LDA": [0.0, 0.0, -0.005]}, "polarisation_of_the_ions'_shifts_by_formal_charges_uC_per_cm2": {"r²SCAN+rVV10": 0.2, "PBEsol": 0.6, "LDA": 0.5}, "mean_angle_at_the_anions_that_join_octahedra_deg": {"r²SCAN+rVV10": 171.9, "PBEsol": 170.8, "LDA": 170.6}, "as_a_film": {"normal_along_a_b_c": [0.0, 0.0, 1.0], "mean_stress_in_the_plane_GPa": {"r²SCAN+rVV10": -2.3, "PBEsol": -2.0, "LDA": -2.1}, "energy_over_the_stress-free_cell_meV_per_formula_unit": {"r²SCAN+rVV10": 5.4, "PBEsol": 4.5, "LDA": 4.2}}, "what_explains_them_in_r²SCAN+rVV10": {"by_element": {"Sr": {"mean_bond_A": 2.699, "shortest_bond_A": 2.584, "coordination": 11.2, "largest_shift_A": 0.08, "mean_PBEsol_born_charge_along_a_b_c_e": [2.58, 2.51, 2.67]}, "La": {"mean_bond_A": 2.656, "shortest_bond_A": 2.543, "coordination": 10.9, "largest_shift_A": 0.09, "mean_PBEsol_born_charge_along_a_b_c_e": [4.1, 4.39, 4.35]}, "Ti": {"mean_bond_A": 1.945, "shortest_bond_A": 1.93, "coordination": 6.0, "largest_shift_A": 0.03, "mean_PBEsol_born_charge_along_a_b_c_e": [6.38, 6.67, 6.32]}, "Al": {"mean_bond_A": 1.91, "shortest_bond_A": 1.893, "coordination": 6.0, "largest_shift_A": 0.0, "mean_PBEsol_born_charge_along_a_b_c_e": [3.92, 3.84, 3.96]}, "O": {"largest_shift_A": 0.34, "mean_PBEsol_born_charge_along_a_b_c_e": [-2.91, -2.98, -2.94]}}, "framework's_bonds": {"ideal": 24, "lost": 0, "new": 0}, "valence_edge": {"over_the_mean_potential_at_the_oxygen_cores_eV": 122.24, "elements'_shares": {"O": 0.97}}, "conduction_edge": {"over_the_mean_potential_at_the_oxygen_cores_eV": 124.62, "elements'_shares": {"Ti": 0.96}}}, "changes": {"from": "perovskite SrTiO₃ with 1 La for Sr and 1 Al for Ti in 4 formula units, in the lowest arrangement found, as a (001) film at 0% biaxial strain", "1000 over the static permittivity normal to the film": {"r²SCAN+rVV10": -1.9, "PBEsol": -1.6, "LDA": -1.4, "methods_agree_on_the_sign": "yes"}, "1000 over the mean static permittivity": {"r²SCAN+rVV10": 4.8, "PBEsol": -0.6, "LDA": 2.7, "methods_agree_on_the_sign": "no"}, "the permittivity between fields of ±1 MV/cm normal to the film": {"r²SCAN+rVV10": 6.2, "PBEsol": 6.0, "LDA": 3.6, "methods_agree_on_the_sign": "yes"}, "the gap, in eV": {"r²SCAN+rVV10": 0.03, "PBEsol": 0.01, "LDA": 0.04, "HSE06": 0.04, "dielectric-dependent hybrid": 0.03, "methods_agree_on_the_sign": "too close to tell"}}, "r²SCAN+rVV10_structure": {"cell_A": [[3.827, 3.827, 0.0], [3.827, -3.827, 0.0], [0.0, 0.0, -7.823]], "fractional_positions": {"Sr": "0.0000 0.0000 0.4917; 0.0000 0.0000 0.0107; 0.5000 0.5000 0.0075", "La": "0.5000 0.5000 0.4883", "Ti": "0.0000 0.5000 0.7540; 0.5000 0.0000 0.7513; 0.5000 0.0000 0.2474", "Al": "0.0000 0.5000 0.2497", "O": "0.0000 0.5000 0.4990; 0.0000 0.5000 0.0007; 0.2121 0.2105 0.7493; 0.5000 0.0000 0.5006; 0.2602 0.2662 0.2550; 0.5000 0.0000 0.9989; 0.2944 0.7068 0.7431; 0.2399 0.7550 0.2527; 0.7056 0.2932 0.7431; 0.7879 0.7895 0.7493; 0.7601 0.2450 0.2527; 0.7398 0.7338 0.2550"}}, "notes_on_the_results": {"doubts": ["The dopants have one of several orientations to the film, the same at every strain. In the stress-free cell, PBEsol's permittivity is 68.8 normal to this plane, and 68.8 to 189 over the planes that are equivalent without dopants or distortions."]}, "run_times": ["a search with the learned potential PET-MAD, 2 runs (20 atoms): 64 to 79 s each on 16 vCPUs (Intel Xeon).", "PBEsol relaxation in VASP, 4 runs (20 atoms): 158 to 287 s each on 16 vCPUs (AMD EPYC).", "PBEsol forces on displaced atoms in VASP, 11 runs (20 atoms): 586 to 1,251 s each on 16 vCPUs (AMD EPYC, Intel Xeon).", "r²SCAN+rVV10 relaxation in VASP, 3 runs (20 atoms): 849 to 1,617 s each on 16 vCPUs (AMD EPYC, Intel Xeon).", "PBEsol permittivity and Born charges by perturbation theory in VASP, 3 runs (20 atoms): 465 to 660 s each on 16 vCPUs (Intel Xeon).", "r²SCAN+rVV10 forces on displaced atoms in VASP, 8 runs (20 atoms): 461 to 859 s each on 16 vCPUs (AMD EPYC, Intel Xeon).", "r²SCAN+rVV10 relaxation under constant forces in VASP, 2 runs (20 atoms): 672 to 781 s each on 16 vCPUs (AMD EPYC, Intel Xeon).", "r²SCAN+rVV10 levels on a fine mesh in VASP (20 atoms): 655 s on 16 vCPUs (AMD EPYC).", "PBEsol relaxation under constant forces in VASP, 2 runs (20 atoms): 128 to 159 s each on 16 vCPUs (Intel Xeon).", "PBEsol levels on a fine mesh in VASP, 3 runs (20 atoms): 118 to 213 s each on 16 vCPUs (AMD EPYC, Intel Xeon).", "LDA relaxation in VASP, 2 runs (20 atoms): 315 to 324 s each on 16 vCPUs (AMD EPYC, Intel Xeon).", "LDA forces on displaced atoms in VASP, 4 runs (20 atoms): 110 to 1,128 s each on 16 vCPUs (AMD EPYC, Intel Xeon).", "LDA permittivity and Born charges by perturbation theory in VASP (20 atoms): 669 s on 16 vCPUs (AMD EPYC).", "LDA relaxation under constant forces in VASP, 2 runs (20 atoms): 185 to 238 s each on 16 vCPUs (AMD EPYC).", "LDA levels on a fine mesh in VASP (20 atoms): 208 s on 16 vCPUs (AMD EPYC).", "HSE06 single point in VASP, 2 runs (20 atoms): 337 to 469 s each on 32 vCPUs (AMD EPYC).", "dielectric-dependent hybrid single point in VASP (20 atoms): 478 s on 32 vCPUs (AMD EPYC)."]}